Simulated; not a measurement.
{"series": "A free film of polar orthorhombic (Pca2₁) ZrO2 with (001) faces, 12 layers of cations thick, at its crystal's own lattice", "what_changes": "what cancels the polarisation's bound charge", "about": "These values are gathered from the members' own records, and the series may have further members that aren't given here. A pair of members is compared in the methods that have both. The methods disagree on it if two put it in opposite orders, each by more than any stated margin, and it's otherwise too close to tell if one is within that margin. Signs are counted likewise. A percentage is null where the mean size is within the margin. Agreement between methods doesn't show that they're right.", "quantities": [{"quantity": "the film's gap, in eV", "methods_and_checks": [{"for": ["nothing"], "about": "Single points, in VASP unless another code is named, on r²SCAN+rVV10 structures that the learned potential PET-MAD searched, at 0 K with static nuclei. One-shot HSE06 is HSE06's energy and levels on r²SCAN+rVV10's orbitals, without self-consistency. The crystals' ionisation energies in HSE06, one-shot or self-consistent, against 9 from photoemission on oxides and GaN: 7% off on average (our mark is 10%), and 3 are too large in size; the changes between them are 71% off (mark 50%), and 24 of 27 go the right way. This missed our marks. A search with twice the effort, from another seed, found a lower form, by over 0.02 J/m², in 0 of 40 bare films that keep their phase. The largest gain was 0.00 J/m², or 0% of their mean surface energy. The records give the forms so found, but a film with no such start may have missed as much. One-shot gaps are wider than self-consistent ones by 10% in TiO2, 32% in CeO2, and within 5% of them in our other compounds that had both."}, {"for": ["1 × (F⁻ added on the polarisation's positive face and O replaced by F on its negative one)"], "about": "Single points, in VASP unless another code is named, on r²SCAN+rVV10 structures that the learned potential PET-MAD searched, at 0 K with static nuclei. One-shot HSE06 is HSE06's energy and levels on r²SCAN+rVV10's orbitals, without self-consistency. The crystals' ionisation energies in HSE06, one-shot or self-consistent, against 9 from photoemission on oxides and GaN: 7% off on average (our mark is 10%), and 3 are too large in size; the changes between them are 71% off (mark 50%), and 24 of 27 go the right way. This missed our marks. A search with twice the effort, from another seed, found a lower form, by over 0.02 J/m², in 3 of 34 films with an ending or moved ions that keep their phase. The largest gain was 0.09 J/m², or 8% of their mean surface energy. The records give the forms so found, but a film with no such start may have missed as much. One-shot gaps are wider than self-consistent ones by 10% in TiO2, 32% in CeO2, and within 5% of them in our other compounds that had both."}, {"for": ["1 × (OH⁻ added on the polarisation's positive face and H⁺ added on its negative one)"], "about": "Single points, in VASP unless another code is named, on r²SCAN+rVV10 structures that the learned potential PET-MAD searched, at 0 K with static nuclei. One-shot HSE06 is HSE06's energy and levels on r²SCAN+rVV10's orbitals, without self-consistency. The crystals' ionisation energies in HSE06, one-shot or self-consistent, against 9 from photoemission on oxides and GaN: 7% off on average (our mark is 10%), and 3 are too large in size; the changes between them are 71% off (mark 50%), and 24 of 27 go the right way. This missed our marks. A search with twice the effort, from another seed, found a lower form, by over 0.02 J/m², in 3 of 34 films with an ending or moved ions that keep their phase. The largest gain was 0.09 J/m², or 8% of their mean surface energy. The records give the forms so found, but a film with no such start may have missed as much. With hydrogen on the faces, the levels depend on which of several nearly tied arrangements is lowest. In 33 of our first 94 watered films with several forms, those within 0.1 eV of each other differed by over 0.5 eV in the vacuum's step, and by up to 1.9 eV, or 30% of an ionisation energy. One-shot gaps are wider than self-consistent ones by 10% in TiO2, 32% in CeO2, and within 5% of them in our other compounds that had both."}], "members": [{"member": "nothing", "note": "It has left its phase, as it was cut, and its middle fits the monoclinic (P2₁/c) crystal.", "r²SCAN+rVV10": 3.93, "one-shot HSE06": 5.14}, {"member": "1 × (F⁻ added on the polarisation's positive face and O replaced by F on its negative one)", "r²SCAN+rVV10": 3.96, "one-shot HSE06": 5.2}, {"member": "1 × (OH⁻ added on the polarisation's positive face and H⁺ added on its negative one)", "r²SCAN+rVV10": 4.02, "one-shot HSE06": 5.21}], "agreement": {"margin": 0.05, "one-shot HSE06 against r²SCAN+rVV10": {"on_each_member's_sign": {"agree": 3, "disagree": 0}, "on_each_pair's_order": {"agree": 1, "disagree": 0, "too_close_to_tell": 2}, "mean_difference": 1.21, "mean_absolute_difference_as_percent_of_the_mean_size": 30.6, "mean_absolute_difference_in_changes_between_members_as_percent_of_their_mean_size": 55.6}}}, {"quantity": "the crystal's ionisation energy through the film's faces, as their mean, in eV", "methods_and_checks": [{"for": ["nothing"], "about": "Single points, in VASP unless another code is named, on r²SCAN+rVV10 structures that the learned potential PET-MAD searched, at 0 K with static nuclei. One-shot HSE06 is HSE06's energy and levels on r²SCAN+rVV10's orbitals, without self-consistency. The crystals' ionisation energies in HSE06, one-shot or self-consistent, against 9 from photoemission on oxides and GaN: 7% off on average (our mark is 10%), and 3 are too large in size; the changes between them are 71% off (mark 50%), and 24 of 27 go the right way. This missed our marks. A search with twice the effort, from another seed, found a lower form, by over 0.02 J/m², in 0 of 40 bare films that keep their phase. The largest gain was 0.00 J/m², or 0% of their mean surface energy. The records give the forms so found, but a film with no such start may have missed as much. One-shot gaps are wider than self-consistent ones by 10% in TiO2, 32% in CeO2, and within 5% of them in our other compounds that had both."}, {"for": ["1 × (F⁻ added on the polarisation's positive face and O replaced by F on its negative one)"], "about": "Single points, in VASP unless another code is named, on r²SCAN+rVV10 structures that the learned potential PET-MAD searched, at 0 K with static nuclei. One-shot HSE06 is HSE06's energy and levels on r²SCAN+rVV10's orbitals, without self-consistency. The crystals' ionisation energies in HSE06, one-shot or self-consistent, against 9 from photoemission on oxides and GaN: 7% off on average (our mark is 10%), and 3 are too large in size; the changes between them are 71% off (mark 50%), and 24 of 27 go the right way. This missed our marks. A search with twice the effort, from another seed, found a lower form, by over 0.02 J/m², in 3 of 34 films with an ending or moved ions that keep their phase. The largest gain was 0.09 J/m², or 8% of their mean surface energy. The records give the forms so found, but a film with no such start may have missed as much. One-shot gaps are wider than self-consistent ones by 10% in TiO2, 32% in CeO2, and within 5% of them in our other compounds that had both."}, {"for": ["1 × (OH⁻ added on the polarisation's positive face and H⁺ added on its negative one)"], "about": "Single points, in VASP unless another code is named, on r²SCAN+rVV10 structures that the learned potential PET-MAD searched, at 0 K with static nuclei. One-shot HSE06 is HSE06's energy and levels on r²SCAN+rVV10's orbitals, without self-consistency. The crystals' ionisation energies in HSE06, one-shot or self-consistent, against 9 from photoemission on oxides and GaN: 7% off on average (our mark is 10%), and 3 are too large in size; the changes between them are 71% off (mark 50%), and 24 of 27 go the right way. This missed our marks. A search with twice the effort, from another seed, found a lower form, by over 0.02 J/m², in 3 of 34 films with an ending or moved ions that keep their phase. The largest gain was 0.09 J/m², or 8% of their mean surface energy. The records give the forms so found, but a film with no such start may have missed as much. With hydrogen on the faces, the levels depend on which of several nearly tied arrangements is lowest. In 33 of our first 94 watered films with several forms, those within 0.1 eV of each other differed by over 0.5 eV in the vacuum's step, and by up to 1.9 eV, or 30% of an ionisation energy. One-shot gaps are wider than self-consistent ones by 10% in TiO2, 32% in CeO2, and within 5% of them in our other compounds that had both."}], "members": [{"member": "nothing", "note": "It has left its phase, as it was cut, and its middle fits the monoclinic (P2₁/c) crystal."}, {"member": "1 × (F⁻ added on the polarisation's positive face and O replaced by F on its negative one)", "r²SCAN+rVV10": 7.05, "one-shot HSE06": 7.8}, {"member": "1 × (OH⁻ added on the polarisation's positive face and H⁺ added on its negative one)", "r²SCAN+rVV10": 6.72, "one-shot HSE06": 7.47}], "agreement": {"margin": 0.05, "one-shot HSE06 against r²SCAN+rVV10": {"on_each_member's_sign": {"agree": 2, "disagree": 0}, "on_each_pair's_order": {"agree": 1, "disagree": 0}, "mean_difference": 0.75, "mean_absolute_difference_as_percent_of_the_mean_size": 10.9, "mean_absolute_difference_in_changes_between_members_as_percent_of_their_mean_size": 0.0}}}, {"quantity": "the mean surface stress, in N/m", "methods_and_checks": [{"for": ["nothing"], "about": "Single points, in VASP unless another code is named, on r²SCAN+rVV10 structures that the learned potential PET-MAD searched, at 0 K with static nuclei. One-shot HSE06 is HSE06's energy and levels on r²SCAN+rVV10's orbitals, without self-consistency. It hasn't been checked against measurements. A search with twice the effort, from another seed, found a lower form, by over 0.02 J/m², in 0 of 40 bare films that keep their phase. The largest gain was 0.00 J/m², or 0% of their mean surface energy. The records give the forms so found, but a film with no such start may have missed as much."}, {"for": ["1 × (F⁻ added on the polarisation's positive face and O replaced by F on its negative one)", "1 × (OH⁻ added on the polarisation's positive face and H⁺ added on its negative one)"], "about": "Single points, in VASP unless another code is named, on r²SCAN+rVV10 structures that the learned potential PET-MAD searched, at 0 K with static nuclei. One-shot HSE06 is HSE06's energy and levels on r²SCAN+rVV10's orbitals, without self-consistency. It hasn't been checked against measurements. A search with twice the effort, from another seed, found a lower form, by over 0.02 J/m², in 3 of 34 films with an ending or moved ions that keep their phase. The largest gain was 0.09 J/m², or 8% of their mean surface energy. The records give the forms so found, but a film with no such start may have missed as much."}], "members": [{"member": "nothing", "note": "It has left its phase, as it was cut, and its middle fits the monoclinic (P2₁/c) crystal."}, {"member": "1 × (F⁻ added on the polarisation's positive face and O replaced by F on its negative one)", "r²SCAN+rVV10": 1.1}, {"member": "1 × (OH⁻ added on the polarisation's positive face and H⁺ added on its negative one)", "r²SCAN+rVV10": 1.16}]}, {"quantity": "the vacuum's level beside the polarisation's negative face, over that beside its positive one, in eV", "methods_and_checks": [{"for": ["nothing"], "about": "Single points, in VASP unless another code is named, on r²SCAN+rVV10 structures that the learned potential PET-MAD searched, at 0 K with static nuclei. One-shot HSE06 is HSE06's energy and levels on r²SCAN+rVV10's orbitals, without self-consistency. It hasn't been checked against measurements. A search with twice the effort, from another seed, found a lower form, by over 0.02 J/m², in 0 of 40 bare films that keep their phase. The largest gain was 0.00 J/m², or 0% of their mean surface energy. The records give the forms so found, but a film with no such start may have missed as much."}, {"for": ["1 × (F⁻ added on the polarisation's positive face and O replaced by F on its negative one)"], "about": "Single points, in VASP unless another code is named, on r²SCAN+rVV10 structures that the learned potential PET-MAD searched, at 0 K with static nuclei. One-shot HSE06 is HSE06's energy and levels on r²SCAN+rVV10's orbitals, without self-consistency. It hasn't been checked against measurements. A search with twice the effort, from another seed, found a lower form, by over 0.02 J/m², in 3 of 34 films with an ending or moved ions that keep their phase. The largest gain was 0.09 J/m², or 8% of their mean surface energy. The records give the forms so found, but a film with no such start may have missed as much."}, {"for": ["1 × (OH⁻ added on the polarisation's positive face and H⁺ added on its negative one)"], "about": "Single points, in VASP unless another code is named, on r²SCAN+rVV10 structures that the learned potential PET-MAD searched, at 0 K with static nuclei. One-shot HSE06 is HSE06's energy and levels on r²SCAN+rVV10's orbitals, without self-consistency. It hasn't been checked against measurements. A search with twice the effort, from another seed, found a lower form, by over 0.02 J/m², in 3 of 34 films with an ending or moved ions that keep their phase. The largest gain was 0.09 J/m², or 8% of their mean surface energy. The records give the forms so found, but a film with no such start may have missed as much. With hydrogen on the faces, the levels depend on which of several nearly tied arrangements is lowest. In 33 of our first 94 watered films with several forms, those within 0.1 eV of each other differed by over 0.5 eV in the vacuum's step, and by up to 1.9 eV, or 30% of an ionisation energy."}], "members": [{"member": "nothing", "note": "It has left its phase, as it was cut, and its middle fits the monoclinic (P2₁/c) crystal.", "r²SCAN+rVV10": 0.01, "r²SCAN": 0.01, "PBEsol": 0.0, "LDA": 0.01}, {"member": "1 × (F⁻ added on the polarisation's positive face and O replaced by F on its negative one)", "r²SCAN+rVV10": 0.66, "r²SCAN": 0.66, "PBEsol": 0.66, "LDA": 0.68}, {"member": "1 × (OH⁻ added on the polarisation's positive face and H⁺ added on its negative one)", "r²SCAN+rVV10": -0.34, "r²SCAN": -0.35, "PBEsol": -0.31, "LDA": -0.3}], "agreement": {"margin": 0.05, "all methods": {"on_each_member's_sign": {"agree": 2, "disagree": 0, "too_close_to_tell": 1}, "on_each_pair's_order": {"agree": 3, "disagree": 0}}, "r²SCAN against r²SCAN+rVV10": {"on_each_member's_sign": {"agree": 2, "disagree": 0, "too_close_to_tell": 1}, "on_each_pair's_order": {"agree": 3, "disagree": 0}, "mean_difference": -0.00333, "mean_absolute_difference_as_percent_of_the_mean_size": 1.0, "mean_absolute_difference_in_changes_between_members_as_percent_of_their_mean_size": 1.0}, "PBEsol against r²SCAN+rVV10": {"on_each_member's_sign": {"agree": 2, "disagree": 0, "too_close_to_tell": 1}, "on_each_pair's_order": {"agree": 3, "disagree": 0}, "mean_difference": 0.00667, "mean_absolute_difference_as_percent_of_the_mean_size": 4.0, "mean_absolute_difference_in_changes_between_members_as_percent_of_their_mean_size": 4.0}, "LDA against r²SCAN+rVV10": {"on_each_member's_sign": {"agree": 2, "disagree": 0, "too_close_to_tell": 1}, "on_each_pair's_order": {"agree": 3, "disagree": 0}, "mean_difference": 0.02, "mean_absolute_difference_as_percent_of_the_mean_size": 5.9, "mean_absolute_difference_in_changes_between_members_as_percent_of_their_mean_size": 4.0}}}, {"quantity": "the polar shift in the film's middle, as a percentage of the crystal's", "methods_and_checks": [{"for": ["nothing"], "about": "Single points, in VASP unless another code is named, on r²SCAN+rVV10 structures that the learned potential PET-MAD searched, at 0 K with static nuclei. One-shot HSE06 is HSE06's energy and levels on r²SCAN+rVV10's orbitals, without self-consistency. It hasn't been checked against measurements. A search with twice the effort, from another seed, found a lower form, by over 0.02 J/m², in 0 of 40 bare films that keep their phase. The largest gain was 0.00 J/m², or 0% of their mean surface energy. The records give the forms so found, but a film with no such start may have missed as much."}, {"for": ["1 × (F⁻ added on the polarisation's positive face and O replaced by F on its negative one)"], "about": "Single points, in VASP unless another code is named, on r²SCAN+rVV10 structures that the learned potential PET-MAD searched, at 0 K with static nuclei. One-shot HSE06 is HSE06's energy and levels on r²SCAN+rVV10's orbitals, without self-consistency. It hasn't been checked against measurements. A search with twice the effort, from another seed, found a lower form, by over 0.02 J/m², in 3 of 34 films with an ending or moved ions that keep their phase. The largest gain was 0.09 J/m², or 8% of their mean surface energy. The records give the forms so found, but a film with no such start may have missed as much."}, {"for": ["1 × (OH⁻ added on the polarisation's positive face and H⁺ added on its negative one)"], "about": "Single points, in VASP unless another code is named, on r²SCAN+rVV10 structures that the learned potential PET-MAD searched, at 0 K with static nuclei. One-shot HSE06 is HSE06's energy and levels on r²SCAN+rVV10's orbitals, without self-consistency. It hasn't been checked against measurements. A search with twice the effort, from another seed, found a lower form, by over 0.02 J/m², in 3 of 34 films with an ending or moved ions that keep their phase. The largest gain was 0.09 J/m², or 8% of their mean surface energy. The records give the forms so found, but a film with no such start may have missed as much. With hydrogen on the faces, the levels depend on which of several nearly tied arrangements is lowest. In 33 of our first 94 watered films with several forms, those within 0.1 eV of each other differed by over 0.5 eV in the vacuum's step, and by up to 1.9 eV, or 30% of an ionisation energy."}], "members": [{"member": "nothing", "note": "It has left its phase, as it was cut, and its middle fits the monoclinic (P2₁/c) crystal."}, {"member": "1 × (F⁻ added on the polarisation's positive face and O replaced by F on its negative one)", "r²SCAN+rVV10": 108.0}, {"member": "1 × (OH⁻ added on the polarisation's positive face and H⁺ added on its negative one)", "r²SCAN+rVV10": 108.0}]}]}